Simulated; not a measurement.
{"series": "Permittivity and gap: perovskite AZrO₃, as a (111) film at −2% biaxial strain", "what_changes": "A", "about": "These values are gathered from the members' own records, and the series may have further members that aren't given here. A pair of members is compared in the methods that have both. The methods disagree on it if two put it in opposite orders, each by more than any stated margin, and it's otherwise too close to tell if one is within that margin. Signs are counted likewise. A percentage is null where the mean size is within the margin. Agreement between methods doesn't show that they're right.", "quantities": [{"quantity": "1000 over the static permittivity normal to the film", "methods_and_checks": ["DFT in VASP at 0 K, in small ordered cells, from structures that the learned potential PET-MAD proposed. Each functional has its own relaxations. A ferroelectric cell's permittivity is that of one frozen domain. So a dopant or strain that makes it more polar can lower it here, and yet raise it at room temperature, by bringing the Curie point nearer. No such permittivity has a check against measurements. Of the checks against measurements that bear on such cells, r²SCAN+rVV10 passed 2 and missed 1, as the members' records say."], "members": [{"member": "Ba", "note": "Its own record lists a doubt.", "r²SCAN+rVV10": 22.3, "PBEsol": 20.8, "LDA": 23.2}, {"member": "Ca", "r²SCAN+rVV10": 27.6, "PBEsol": 24.6, "LDA": 27.1}, {"member": "Sr", "r²SCAN+rVV10": 29.8, "PBEsol": 27.7, "LDA": 31.0}], "agreement": {"margin": 0.4, "all methods": {"on_each_member's_sign": {"agree": 3, "disagree": 0}, "on_each_pair's_order": {"agree": 3, "disagree": 0}}, "PBEsol against r²SCAN+rVV10": {"on_each_member's_sign": {"agree": 3, "disagree": 0}, "on_each_pair's_order": {"agree": 3, "disagree": 0}, "mean_difference": -2.2, "mean_absolute_difference_as_percent_of_the_mean_size": 8.3, "mean_absolute_difference_in_changes_between_members_as_percent_of_their_mean_size": 20.0}, "LDA against r²SCAN+rVV10": {"on_each_member's_sign": {"agree": 3, "disagree": 0}, "on_each_pair's_order": {"agree": 3, "disagree": 0}, "mean_difference": 0.533, "mean_absolute_difference_as_percent_of_the_mean_size": 3.3, "mean_absolute_difference_in_changes_between_members_as_percent_of_their_mean_size": 22.7}}}, {"quantity": "1000 over the mean static permittivity", "methods_and_checks": ["DFT in VASP at 0 K, in small ordered cells, from structures that the learned potential PET-MAD proposed. Each functional has its own relaxations. A ferroelectric cell's permittivity is that of one frozen domain. So a dopant or strain that makes it more polar can lower it here, and yet raise it at room temperature, by bringing the Curie point nearer. No such permittivity has a check against measurements. Of the checks against measurements that bear on such cells, r²SCAN+rVV10 passed 2 and missed 1, as the members' records say."], "members": [{"member": "Ba", "note": "Its own record lists a doubt.", "r²SCAN+rVV10": 24.9, "PBEsol": 22.3, "LDA": 24.2}, {"member": "Ca", "r²SCAN+rVV10": 31.2, "PBEsol": 28.3, "LDA": 30.9}, {"member": "Sr", "r²SCAN+rVV10": 33.6, "PBEsol": 31.2, "LDA": 34.3}], "agreement": {"margin": 0.5, "all methods": {"on_each_member's_sign": {"agree": 3, "disagree": 0}, "on_each_pair's_order": {"agree": 3, "disagree": 0}}, "PBEsol against r²SCAN+rVV10": {"on_each_member's_sign": {"agree": 3, "disagree": 0}, "on_each_pair's_order": {"agree": 3, "disagree": 0}, "mean_difference": -2.63, "mean_absolute_difference_as_percent_of_the_mean_size": 8.8, "mean_absolute_difference_in_changes_between_members_as_percent_of_their_mean_size": 5.7}, "LDA against r²SCAN+rVV10": {"on_each_member's_sign": {"agree": 3, "disagree": 0}, "on_each_pair's_order": {"agree": 3, "disagree": 0}, "mean_difference": -0.1, "mean_absolute_difference_as_percent_of_the_mean_size": 1.9, "mean_absolute_difference_in_changes_between_members_as_percent_of_their_mean_size": 16.1}}}, {"quantity": "the permittivity between fields of ±1 MV/cm normal to the film", "methods_and_checks": ["DFT in VASP at 0 K, in small ordered cells, from structures that the learned potential PET-MAD proposed. Each functional has its own relaxations. For such cells it has no check against measurements."], "members": [{"member": "Ba", "note": "Its own record lists a doubt.", "r²SCAN+rVV10": 44.6, "PBEsol": 48.0, "LDA": 42.8}, {"member": "Ca", "r²SCAN+rVV10": 36.3, "PBEsol": 40.5, "LDA": 36.8}, {"member": "Sr", "r²SCAN+rVV10": 33.5, "PBEsol": 36.2, "LDA": 32.6}], "agreement": {"margin": 1.3, "all methods": {"on_each_member's_sign": {"agree": 3, "disagree": 0}, "on_each_pair's_order": {"agree": 3, "disagree": 0}}, "PBEsol against r²SCAN+rVV10": {"on_each_member's_sign": {"agree": 3, "disagree": 0}, "on_each_pair's_order": {"agree": 3, "disagree": 0}, "mean_difference": 3.43, "mean_absolute_difference_as_percent_of_the_mean_size": 9.0, "mean_absolute_difference_in_changes_between_members_as_percent_of_their_mean_size": 13.5}, "LDA against r²SCAN+rVV10": {"on_each_member's_sign": {"agree": 3, "disagree": 0}, "on_each_pair's_order": {"agree": 3, "disagree": 0}, "mean_difference": -0.733, "mean_absolute_difference_as_percent_of_the_mean_size": 2.8, "mean_absolute_difference_in_changes_between_members_as_percent_of_their_mean_size": 20.7}}}, {"quantity": "the gap, in eV", "methods_and_checks": ["DFT in VASP at 0 K, in small ordered cells, from structures that the learned potential PET-MAD proposed. Each functional has its own relaxations, but for the hybrids and any G₀W₀, which are on the r²SCAN+rVV10 structures. Of the checks against measurements that bear on such cells, HSE06 passed 1 and missed none, as the members' records say."], "members": [{"member": "Ba", "note": "Its own record lists a doubt.", "r²SCAN+rVV10": 3.74, "PBEsol": 3.24, "LDA": 3.26, "HSE06": 4.74, "dielectric-dependent hybrid": 5.06}, {"member": "Ca", "r²SCAN+rVV10": 4.53, "PBEsol": 3.96, "LDA": 3.97, "HSE06": 5.64, "dielectric-dependent hybrid": 6.04}, {"member": "Sr", "r²SCAN+rVV10": 4.34, "PBEsol": 3.79, "LDA": 3.8, "HSE06": 5.41, "dielectric-dependent hybrid": 5.83}], "agreement": {"margin": 0.02, "all methods": {"on_each_member's_sign": {"agree": 3, "disagree": 0}, "on_each_pair's_order": {"agree": 3, "disagree": 0}}, "PBEsol against r²SCAN+rVV10": {"on_each_member's_sign": {"agree": 3, "disagree": 0}, "on_each_pair's_order": {"agree": 3, "disagree": 0}, "mean_difference": -0.54, "mean_absolute_difference_as_percent_of_the_mean_size": 12.8, "mean_absolute_difference_in_changes_between_members_as_percent_of_their_mean_size": 8.9}, "LDA against r²SCAN+rVV10": {"on_each_member's_sign": {"agree": 3, "disagree": 0}, "on_each_pair's_order": {"agree": 3, "disagree": 0}, "mean_difference": -0.527, "mean_absolute_difference_as_percent_of_the_mean_size": 12.5, "mean_absolute_difference_in_changes_between_members_as_percent_of_their_mean_size": 10.1}, "HSE06 against r²SCAN+rVV10": {"on_each_member's_sign": {"agree": 3, "disagree": 0}, "on_each_pair's_order": {"agree": 3, "disagree": 0}, "mean_difference": 1.06, "mean_absolute_difference_as_percent_of_the_mean_size": 25.2, "mean_absolute_difference_in_changes_between_members_as_percent_of_their_mean_size": 13.9}, "dielectric-dependent hybrid against r²SCAN+rVV10": {"on_each_member's_sign": {"agree": 3, "disagree": 0}, "on_each_pair's_order": {"agree": 3, "disagree": 0}, "mean_difference": 1.44, "mean_absolute_difference_as_percent_of_the_mean_size": 34.3, "mean_absolute_difference_in_changes_between_members_as_percent_of_their_mean_size": 24.1}}}]}